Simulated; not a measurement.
{"material": "amorphous Sb₂₃Ag₂₀S₅₀Se₇", "nominal_atomic_percent": {"Ag": 20.0, "S": 50.0, "Sb": 23.0, "Se": 7.0}, "how_its_cells_were_made": "The learned potential PET-MAD-S 1.6 cooled 6 melts of about 100 atoms (starting temperature 1300 to 1500 K) at 15 to 16 K/ps, under 1 GPa and with its pressure corrected to DFT's, to 45% of their starting temperature, and then to 300 K in a few ps. VASP, in r²SCAN+rVV10 without spin, then relaxed each glass's atoms and volume at 0 K. The melts were cooled under a load, which was chosen to bring six trial glasses near their measured densities. So fast a quench leaves more disorder than a real glass has, and the composition may really crystallise or unmix.", "cell": "Number 4 of 6. One cell's values scatter about the glass's.", "atoms_in_the_cell": {"Ag": 20, "S": 51, "Sb": 24, "Se": 7}, "structure": {"method": "A learned potential's quench, last relaxed in r²SCAN+rVV10 by our DFT code.", "cubic_cell_side_angstrom": 13.535, "positions_angstrom": {"Ag": [[11.86, 0.44, 1.52], [2.39, 12.71, 11.34], [5.62, 1.87, 13.41], [7.49, 2.69, 11.29], [4.41, 8.76, 10.78], [12.91, 4.09, 0.57], [10.79, 9.5, 8.62], [7.34, 5.97, 2.77], [0.78, 8.02, 1.76], [13.5, 9.7, 5.68], [10.34, 3.72, 9.93], [4.68, 11.7, 1.19], [1.33, 2.87, 4.63], [6.4, 9.62, 8.57], [9.18, 0.26, 13.42], [3.79, 4.78, 6.61], [10.47, 10.86, 11.15], [1.98, 9.27, 9.3], [5.79, 3.56, 4.59], [3.19, 8.81, 0.22]], "S": [[4.15, 13.45, 3.17], [6.53, 7.26, 4.89], [1.25, 0.69, 9.67], [0.94, 2.43, 12.92], [11.32, 4.4, 6.98], [11.06, 7.03, 2.49], [12.64, 11.89, 10.49], [0.97, 7.34, 10.56], [12.69, 11.45, 4.13], [4.1, 9.93, 4.61], [5.69, 9.77, 13.35], [8.39, 1.32, 6.75], [7.4, 10.53, 2.99], [9.25, 5.7, 0.05], [5.14, 3.4, 11.45], [13.25, 4.57, 3.77], [11.16, 2.86, 1.74], [8.76, 5.69, 9.56], [13.26, 9.63, 8.08], [3.93, 6.76, 12.25], [3.95, 7.38, 2.31], [2.15, 10.76, 1.93], [1.24, 5.62, 7.17], [5.94, 4.56, 1.22], [6.97, 0.41, 10.09], [1.92, 10.19, 12.02], [9.77, 2.34, 12.06], [7.96, 2.86, 3.62], [8.19, 10.53, 10.12], [12.87, 4.32, 10.38], [11.27, 1.36, 8.87], [1.08, 7.96, 4.25], [3.66, 0.06, 13.31], [3.42, 4.2, 4.13], [6.06, 12.05, 7.33], [9.8, 8.84, 5.37], [10.02, 13.33, 3.44], [9.11, 9.37, 13.53], [9.83, 5.85, 3.57], [12.84, 1.54, 5.41], [11.0, 12.21, 13.45], [4.95, 6.1, 8.4], [9.97, 7.46, 6.84], [7.68, 4.66, 6.31], [2.48, 1.05, 5.86], [4.78, 11.33, 10.7], [11.11, 6.24, 0.45], [8.96, 7.32, 10.77], [0.96, 5.94, 0.26], [0.73, 0.58, 2.4], [12.65, 9.37, 0.45]], "Sb": [[7.4, 6.84, 7.44], [12.68, 0.81, 10.93], [3.54, 7.54, 4.8], [1.8, 5.21, 11.62], [10.69, 10.41, 1.58], [7.31, 3.02, 8.14], [6.93, 11.74, 11.82], [4.51, 13.16, 8.95], [2.52, 1.77, 1.07], [3.45, 5.03, 1.74], [8.92, 3.14, 0.72], [13.1, 6.34, 5.54], [0.58, 11.39, 0.08], [0.18, 12.21, 8.21], [7.23, 8.7, 1.38], [6.01, 5.44, 12.36], [7.65, 0.46, 3.74], [12.92, 6.33, 8.98], [11.31, 12.86, 5.51], [10.97, 3.51, 4.34], [6.5, 9.7, 5.14], [1.86, 12.41, 3.83], [12.98, 2.75, 7.7], [8.24, 12.85, 8.27]], "Se": [[7.02, 0.14, 1.21], [9.65, 10.76, 6.56], [11.03, 8.02, 10.79], [4.84, 2.53, 7.71], [2.64, 11.38, 7.81], [4.53, 0.86, 5.23], [4.27, 8.21, 8.12]]}}, "density": {"method": "The volume that VASP's r²SCAN+rVV10 gave after the learned potential's quench.", "known_error": "It was about 4% under the measured density in 32 chalcogenide glasses and films.", "g_per_cm3": 4.87}, "thermal_conductivity": {"method": "Calculated by the harmonic theory of Allen and Feldman, in r²SCAN+rVV10 without spin, by our plane-wave PAW DFT code. That relaxed the cell's atoms again at its volume, to 0.003 eV/Å, and found its force constants by perturbation theory, at 420 eV and Γ. They were interpolated to 4×4×4 wavevectors. The long-ranged forces of the Born charges are left out in this cell, where the filled and empty levels at that k-point, which may be a defect's, lie within 0.5 eV, and the levels there are smeared by 0.05 eV. A mode's diffusivity sums its couplings to the others by the heat flux, and we gave that sum's delta function a Gaussian's standard deviation of 0.41 meV, which is four spacings of the lower half of the modes. The modes have Bose–Einstein statistics, and the structure is frozen at every temperature. Anharmonicity, the long free paths of sound waves, any electrons' heat and a film's interfaces are left out.", "known_error": "It usually reads low, and it failed its check on changes. For about 35 chalcogenide glasses and films at room temperature, it gave a median of about 0.75 of the measured value, and 0.6 to 1.15 for eight in ten. Most bulk selenides read about 0.7, as did Ge₂Sb₂Te₅, the best-measured film, while one laboratory's films and two Te-rich glasses mostly read high. It followed the changes among bulk Ge–Ga–Se glasses, but among like tellurides it did worse than assuming none. Other temperatures are unchecked, and many such glasses soften or crystallise below 600 K.", "at_300_k_w_per_m_k": 0.215, "along_x_y_and_z_at_300_k_w_per_m_k": [0.224, 0.223, 0.198], "by_temperature_w_per_m_k": {"100 K": 0.183, "150 K": 0.2, "200 K": 0.208, "250 K": 0.212, "300 K": 0.215, "400 K": 0.218, "500 K": 0.219, "600 K": 0.22}}, "run_times": ["r²SCAN+rVV10 relaxation, perturbation theory and Allen–Feldman sums in our DFT code (102 atoms): 2,640 s on 16 vCPUs (AMD EPYC)."]}